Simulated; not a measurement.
{"formula": "Ti3InB", "space_group": "Pm-3m", "property": "Bader charges", "method": {"name": "r²SCAN, with Bader's analysis of the density", "program": "our DFT code", "known_error": "In our tests on over 100 crystals, our DFT code's and VASP's mean charges of an element differed by 0.01 e in the median, and by about 0.3 e at most, in perchlorates, where our DFT code's match a calculation with all the electrons."}, "notes": ["A Bader charge is not an oxidation state: in a salt it's usually smaller, and in an alloy it also counts how the atoms share the space.", "Our own script averages the atoms' charges, and gives any maximum of the density on a bond between two like atoms of a non-metal or metalloid to those atoms.", "Electrons between the atoms, as in an electride, count as an atom's unless the density has a maximum there."], "caution": "The crystal's structure or ground state is in some doubt; see the notes after the results.", "structure": {"cell": {"a": 4.32}, "sites": [["Ti", "3c", 0, 0.5, 0.5], ["In", "1a", 0, 0, 0], ["B", "1b", 0.5, 0.5, 0.5]], "relaxed_in": "r²SCAN", "starting_structure": "a calculated one, made by putting other elements into a structure from the Materials Project or the Crystallography Open Database and relaxing it with the learned potential PET-OMat"}, "values": {"mean_charges_e": {"Ti": 1.27, "In": -1.45, "B": -2.36}, "mean_basin_volumes_Å3": {"Ti": 11.6, "In": 29.5, "B": 16.4}}, "ground_state": {"method": "r²SCAN", "program": "our DFT code", "energy_above_hull_meV_per_atom": 21, "magnetic_order": "antiferromagnetic"}, "notes_on_the_results": {"notes": ["The remaining notes are on the crystal's structure and ground state.", "DFT often gives a metal weak moments that the real one lacks, so this one's may not be real.", "In its magnetic order, a distortion strains the crystal by up to 0.3%, which is averaged out in the structure that is given."]}, "run_times": {"this_property": ["Our DFT code, r²SCAN single point with Bader charges (10 atoms, 8×8×8 k-mesh, spin-polarised): 28 s on 16 vCPUs (AMD EPYC)."]}}